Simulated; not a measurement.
{"formula": "MoO2(NO3)2", "space_group": "P2_1/c", "property": "orbital make-up of the electronic states", "method": {"name": "r²SCAN+rVV10, with Löwdin's projections of the states", "program": "our DFT code", "known_error": "In our tests on 61 crystals, our DFT code and VASP agreed within 0.05 eV on a centre and 1 point on a share nine times in ten, but another choice of orbitals often changes a share by 10 to 60% of itself, and typically moves a centre by 0.1 eV, or by 0.3 for an early metal's d and 0.7 for a metal's p."}, "notes": ["Our DFT code projects the states on free atoms' orbitals, made orthogonal by Löwdin's method, and our own script averages over energy, so counts and shares are approximate.", "A shell's centre is the mean energy of the middle 80% of its filled states, over all its element's atoms, and its marks are the means around their 10% and 90% points. Its count includes its share of the bonds, so a formally empty shell has one too.", "What a shell has below the lowest energy that is counted, as in the 2s bands of N, O and F, is left out, so its count can be short.", "Energies are from the valence-band top, and states are counted down to −12 eV. A shell may have gaps between its marks, so its centre is a mean and needn't be a level. Weight in a distant band can pull a mark far out, and the centre too.", "The shares of the highest filled and the lowest empty state are means over any states that are degenerate with them. Those within 0.3 eV can differ, since a flatter band nearby can outweigh that state.", "The rest of the states lies in shells that aren't named, such as most elements' outer s, or in no orbital, as between the atoms. Most metals' empty p shells aren't projected on, so their neighbours' counts and shares take in part of that weight.", "The remaining notes are on the crystal's structure and ground state.", "In a wide-gap oxide of Ti, V, Nb, Ta, Mo or W, the gap in r²SCAN+rVV10 is typically 0 to 15% below the measured edge of absorption, by our tests."], "values": {"filled_shells": {"Mo 4d": {"electrons_per_atom": 3.4, "centre_eV": -3.64, "lower_mark_eV": -6.8, "upper_mark_eV": -1.9}, "N 2p": {"electrons_per_atom": 1.8, "centre_eV": -7.58, "lower_mark_eV": -8.1, "upper_mark_eV": -6.4}, "O 2p": {"electrons_per_atom": 4.4, "centre_eV": -2.78, "lower_mark_eV": -7.8, "upper_mark_eV": -0.5}}, "shares_within_0.3_eV_of_the_valence_band_top_percent": {"O 2p": 99, "the rest": 1}, "shares_within_0.3_eV_of_the_conduction_band_bottom_percent": {"Mo 4d": 55, "O 2p": 37, "N 2p": 6, "the rest": 3}, "shares_of_the_highest_filled_state_percent": {"O 2p": 98, "the rest": 1}, "shares_of_the_lowest_empty_state_percent": {"Mo 4d": 58, "O 2p": 34, "N 2p": 5, "the rest": 3}}, "structure": {"cell": {"a": 8.293, "b": 5.155, "c": 14.61, "beta": 111.8}, "sites": [["Mo", "4e", 0.0618, 0.141, 0.1714], ["N", "4e", 0.2234, 0.6689, 0.9571], ["N", "4e", 0.3541, 0.1283, 0.7736], ["O", "4e", 0.022, 0.6282, 0.733], ["O", "4e", 0.0757, 0.5519, 0.9286], ["O", "4e", 0.1359, 0.0098, 0.0898], ["O", "4e", 0.2092, 0.6103, 0.4113], ["O", "4e", 0.2403, 0.0321, 0.695], ["O", "4e", 0.3037, 0.149, 0.2947], ["O", "4e", 0.3536, 0.5878, 0.0159], ["O", "4e", 0.4872, 0.0265, 0.821]], "relaxed_in": "r²SCAN+rVV10", "starting_structure": "a calculated one from the Materials Project"}, "ground_state": {"method": "r²SCAN+rVV10", "program": "our DFT code", "energy_above_hull_meV_per_atom": 0, "magnetic_order": "none"}, "run_times": {"this_property": ["Our DFT code, r²SCAN+rVV10 single point with density of states (44 atoms, 45 k-points, 308-point k-mesh for the density of states): 78 s on 16 vCPUs (AMD EPYC)."]}}